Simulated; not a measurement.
{"formula": "Cu2Cd0.4Zn0.6GeTe4", "space_group": "I-42m", "property": "random alloy", "of": {"alloy": "Cu2Cd1-xZnxGeTe4", "x": 0.6}, "method": {"name": "r²SCAN+rVV10 on a special quasirandom cell of 80 atoms, at 0 K and without the entropy of mixing; the gap is HSE06's without spin–orbit coupling, self-consistent on one k-point, plus what a dense mesh adds in the end members, and with degenerate band edges averaged", "program": "The DFT code, and icet 4.0 for the arrangement", "known_error": "In our tests on 80 compounds of Cu or Ag, HSE06 missed the measured gap by 0.35 eV on average, and was usually too narrow."}, "notes": ["The gap with spin–orbit coupling is HSE06's, less the 0.15 eV that the coupling takes from the end members' gaps in r²SCAN+rVV10, in proportion.", "In our tests two codes' mixing energies differed by up to 1.3 meV per atom, which here would be 0.04 eV in the interaction parameter.", "The cell holds only 4 Cd atoms, so it is a rough stand-in for a random alloy, above all for the bowing.", "The distances are means over each shared site's 4 nearest atoms.", "The formation energy is relative to fcc Cu, hcp Cd, hcp Zn, diamond Ge and trigonal Te.", "Coordinates of k are in the reciprocal axes of the conventional cell."], "structure": {"cell": {"a": 6.056, "c": 11.922}, "sites": [["Cu", "4d", 0, 0.5, 0.25], [{"Cd": 0.4, "Zn": 0.6}, "2a", 0, 0, 0], ["Ge", "2b", 0, 0, 0.5], ["Te", "8i", 0.2435, 0.2435, 0.3653]], "relaxed_in": "r²SCAN+rVV10", "starting_structure": "one between the relaxed Cu2CdGeTe4 and Cu2ZnGeTe4, both begun in the structure of Cu2CdGeTe4, which is a calculated one from the Materials Project"}, "values": {"band_gap_eV": 0.5, "band_gap_with_spin_orbit_eV": 0.35, "gap_type": "indirect", "valence_top_at": "Γ", "conduction_bottom_at": "zone-boundary point k = (0.5, 0.5, 0)", "least_direct_gap_eV": 0.61, "bowing_at_this_x_eV": 0.04, "end_members_gaps_in_this_structure_eV": {"Cu2CdGeTe4": 0.68, "Cu2ZnGeTe4": 0.39}, "mixing_energy_meV_per_atom": 1.2, "interaction_parameter_eV_per_shared_site": 0.038, "formation_energy_eV_per_atom": -0.201, "density_g_per_cm3": 6.03, "volume_Å3_per_atom": 27.33, "volume_above_vegards_law_percent": 0.0, "mean_nearest_neighbour_distances_Å": {"Cd–Te": 2.81, "Zn–Te": 2.66}}, "ground_state": {"method": "r²SCAN+rVV10", "program": "dft", "energy_above_hull_meV_per_atom": 15}, "notes_on_the_results": {"notes": ["Among measured and predicted phases the hull is of Cu3GeTe4 (I-42m), ZnTe (F-43m), CdTe (F-43m) and GeTe (R-3m), and lies 14 meV per atom below the end members in this structure, from which the mixing energy is taken.", "The structure is the supercell's average, in Cu2CdGeTe4's symmetry, and the atoms lie up to 0.12 Å from its sites. A learned potential took the relaxation's first steps, and DFT finished it."]}, "run_times": {"this_property": ["r²SCAN+rVV10 single point, 6 runs (8 atoms): from 6 s (36 k-points, spin-polarised) to 19 s (200 k-points) on 4 vCPUs, summing to 72 s.", "r²SCAN+rVV10 relaxation (8 atoms, 75 k-points, 5 steps): 19 s on 4 vCPUs (Intel Xeon).", "r²SCAN+rVV10 single point with band energies, 4 runs (8 atoms, 5×5×5 k-mesh): from 13 s (bands at 7 k-points) to 24 s (bands at 70 k-points) on 4 vCPUs, summing to 72 s.", "r²SCAN+rVV10+SOC single point with band energies (8 atoms, 75 k-points, bands at 9 k-points): 59 s on 4 vCPUs (Intel Xeon Platinum 8488C).", "r²SCAN+rVV10+SOC single point with density of states (8 atoms, 75 k-points, 600-point k-mesh for the density of states): 3.8 min on 4 vCPUs (Intel Xeon 6975P-C).", "The learned potential PET-MAD, first guess at the structure, which DFT may not use (8 atoms): 11 s on 4 vCPUs (AMD EPYC).", "r²SCAN+rVV10 single point, 7 runs (8 atoms): from 17 s (147 k-points, light settings) to 42 s (432 k-points) on 4 vCPUs (Intel Xeon), summing to 3.3 min.", "r²SCAN+rVV10 relaxation, 2 runs: 9 s (8 atoms, 200 k-points, 5 steps) and 80 s (80 atoms, 2×2×2 k-mesh, 4 steps) on 16 vCPUs.", "r²SCAN+rVV10 single point with band energies, 3 runs: from 17 s (8 atoms, 200 k-points, bands at 112 k-points) to 38 s (80 atoms, 1 k-point, bands at 2 k-points) on 16 vCPUs, summing to 75 s.", "r²SCAN+rVV10 single point with band energies, 3 runs (8 atoms): from 9 s (10 k-points, bands at 2 k-points) to 30 s (200 k-points, bands at 14 k-points) on 4 vCPUs (Intel Xeon), summing to 49 s.", "The learned potential PET-MAD, relaxations of the shaken end members, with the choice of their supercell (80 atoms): 44 s on 4 vCPUs (AMD EPYC).", "HSE06 single point with band energies, 4 runs (8 atoms, bands at 2 k-points): from 12 s (10 k-points) to 33 s (75 k-points) on 16 vCPUs, summing to 84 s.", "icet and the learned potential PET-MAD, search for a special quasirandom structure, and its relaxation to start DFT from (80 atoms): 42 s on 4 vCPUs (AMD EPYC).", "r²SCAN+rVV10+SOC single point with band energies, 2 runs (8 atoms, 10 k-points, bands at 2 k-points): 21 to 25 s each on 4 vCPUs (Intel Xeon).", "HSE06 single point with unfolded bands (80 atoms, 1 k-point, bands at 2 k-points): 52 min on 32 vCPUs (Intel Xeon).", "Together these used 30 vCPU-hours.", "Of these, the runs added for a random alloy's supercell (methods run: r²SCAN+rVV10, a learned potential, HSE06, r²SCAN+rVV10+SOC) used 29 vCPU-hours.", "A calculation may also rest on runs that weren't added for it.", "Its runs, timed or not, include those on its pure end members."]}}